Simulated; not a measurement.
{"formula": "BaAu6Sn4", "space_group": "P-6", "property": "orbital make-up of the electronic states", "method": {"name": "r²SCAN, with Löwdin's projections of the states", "program": "our DFT code", "known_error": "In our tests on 61 crystals, our DFT code and VASP agreed within 0.05 eV on a centre and 1 point on a share nine times in ten, but another choice of orbitals often changes a share by 10 to 60% of itself, and typically moves a centre by 0.1 eV, or by 0.3 for an early metal's d and 0.7 for a metal's p."}, "notes": ["Our DFT code projects the states on free atoms' orbitals, made orthogonal by Löwdin's method, and our own script averages over energy, so counts and shares are approximate.", "A shell's centre is the mean energy of the middle 80% of its filled states, over all its element's atoms, and its marks are the means around their 10% and 90% points. Its count includes its share of the bonds, so a formally empty shell has one too.", "Energies are from the Fermi level, and states are counted down to −12 eV, or −17 for Ba 5p, Sn 5s and Sn 5p. A shell may have gaps between its marks, so its centre is a mean and needn't be a level. Weight in a distant band can pull a mark far out, and the centre too.", "Densities of states are of both spins, and are converged to about 5%, except beside narrow peaks and in dips. Those at the Fermi level are averaged over about 0.1 eV, so beside a steep edge they take in its tail.", "The rest of the states lies in shells that aren't named, such as most elements' outer s, or in no orbital, as between the atoms. Most metals' empty p shells aren't projected on, so their neighbours' counts and shares take in part of that weight.", "The empty d shell of Ba is projected on for the shares, and not for the counts.", "The d shell of Ba is wide enough to take in part of the neighbours' states, so its weight at the Fermi level can be too high.", "These states are calculated without spin–orbit coupling, which would split Au 5d, Ba 5p and Sn 5p."], "values": {"filled_shells": {"Ba 5p": {"electrons_per_atom": 6.0, "centre_eV": -13.85, "lower_mark_eV": -13.9, "upper_mark_eV": -13.5}, "Au 5d": {"electrons_per_atom": 9.7, "centre_eV": -4.68, "lower_mark_eV": -5.9, "upper_mark_eV": -3.2}, "Sn 5s": {"electrons_per_atom": 1.7, "centre_eV": -7.13, "lower_mark_eV": -9.5, "upper_mark_eV": -1.7}, "Sn 5p": {"electrons_per_atom": 2.8, "centre_eV": -3.21, "lower_mark_eV": -6.6, "upper_mark_eV": -0.5}}, "states_at_the_fermi_level_per_eV_per_atom": 0.3, "mean_states_per_eV_per_atom_in_ranges_from_the_fermi_level": {"−1.5 to 0 eV": 0.4, "−0.3 to 0 eV": 0.38, "0 to 0.3 eV": 0.31, "0 to 1.5 eV": 0.34}, "shares_at_the_fermi_level_percent": {"Sn 5p": 49, "Au 5d": 13, "Sn 5s": 9, "Ba 5d": 9, "the rest": 21}, "states_at_the_fermi_level_per_eV_per_atom_of_its_element": {"Ba 5d": 0.29, "Au 5d": 0.072, "Sn 5s": 0.079, "Sn 5p": 0.41}}, "structure": {"cell": {"a": 8.052, "c": 4.711}, "sites": [["Ba", "1a", 0, 0, 0], ["Au", "3j", 0.5316, 0.0898, 0], ["Au", "3k", 0.0671, 0.3552, 0.5], ["Sn", "1c", "1/3", "2/3", 0], ["Sn", "3k", 0.3753, 0.3113, 0.5]], "relaxed_in": "r²SCAN", "starting_structure": "a calculated one from the Alexandria database"}, "ground_state": {"method": "r²SCAN", "program": "our DFT code", "energy_above_hull_meV_per_atom": 41, "magnetic_order": "none"}, "notes_on_the_results": {"notes": ["Within 1.5 eV of the Fermi level the density of states, per eV and atom and averaged over about 0.1 eV, is highest (0.52) at −0.30 eV. Within 1.5 eV of the Fermi level it is lowest (0.27) at −1.15 eV."]}, "run_times": {"this_property": ["Our DFT code, r²SCAN single point with density of states, 2 runs (11 atoms, 200 k-points, 1,400-point k-mesh for the density of states): 45 to 51 s each on 16 vCPUs (AMD EPYC).", "Of these, the runs added for the analysis of the shells (methods run: r²SCAN) used 12 vCPU-minutes.", "Of these, the runs added for the analysis of the Fermi level (methods run: r²SCAN) used 14 vCPU-minutes.", "A calculation may also rest on runs that weren't added for it."]}}